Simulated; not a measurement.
{"formula": "AgAsP2Se6", "space_group": "R-3", "property": "band gap under pressure", "method": {"name": "r²SCAN+rVV10, from cells of slightly less and more volume with the shape and atoms relaxed, at 0 K", "program": "dft", "known_error": "In our tests of r²SCAN on nine mostly stiff crystals without moments, the gap's dE/d ln V was on average 1.0 eV from the measured one and its dE/dP 7 meV per GPa, though a soft crystal's error per GPa can be many times that."}, "notes": ["Its molecules, chains or layers are only weakly bound to one another, so the modulus, and any slope per GPa, is rough.", "The remaining notes are on the crystal's structure and ground state.", "r²SCAN+rVV10 puts Cu's and Ag's filled d levels too high, so such a compound's gap is typically 0.6 to 1.1 eV too narrow, and can close."], "structure": {"cell": {"a": 6.45, "c": 40.553}, "sites": [["Ag", "6c", 0, 0, 0.0857], ["As", "6c", 0, 0, 0.4168], ["P", "6c", 0, 0, 0.2222], ["P", "6c", 0, 0, 0.2773], ["Se", "18f", 0.0029, 0.3559, 0.1271], ["Se", "18f", -0.0009, 0.6547, 0.0409]], "relaxed_in": "r²SCAN+rVV10", "starting_structure": "a guess, made by putting other elements into another crystal's structure, and relaxing or resizing it with learned potentials"}, "values": {"gap_slope_with_pressure_meV_per_GPa": -115, "gap_slope_with_log_volume_eV": 2.52, "least_direct_gap_slope_with_log_volume_eV": 2.33, "hydrostatic_bulk_modulus_GPa": 21.9}, "ground_state": {"method": "r²SCAN+rVV10", "program": "dft", "energy_above_hull_meV_per_atom": 0, "band_gap_eV": 1.46, "magnetic_order": "none"}, "notes_on_the_results": {"notes": ["With 2% less and more volume (steps of 0.02 in ln V), and the shape and atoms relaxed, the pressure changes by +0.49 and −0.39 GPa, which is a bulk modulus of 21.9 GPa. Each 1% of volume changes a by 0.15% and c by 0.71%.", "The r²SCAN+rVV10 gap changes by −52 meV when squeezed and by +49 meV when stretched, so dE/d ln V is 2.52 eV and dE/dP is −115.0 meV per GPa.", "The least direct gap changes by −50 meV when squeezed and by +43 meV when stretched, so its dE/d ln V is 2.33 eV and its dE/dP is −106.4 meV per GPa."]}, "run_times": {"this_property": ["r²SCAN+rVV10 relaxation in a fixed cell, 7 runs (20 atoms, 98 k-points): from 12 s (1 step) to 90 s (6 steps) on 16 vCPUs, summing to 4.5 min.", "r²SCAN+rVV10 single point with band energies, 3 runs (20 atoms, 25 k-points, bands at 35 k-points): 10 to 24 s each on 16 vCPUs (Intel Xeon), summing to 50 s.", "Together these used 85 vCPU-minutes."]}}